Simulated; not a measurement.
{"formula": "K3AgMgCl6", "space_group": "R-3m", "property": "effective masses", "method": {"name": "r²SCAN+rVV10 without spin–orbit coupling or phonons, as the bare bands' conductivity masses, averaged over each edge's carriers at 300 K", "program": "The DFT code and BoltzTraP2 26.3.1", "known_error": "We have no test on bands as narrow as its holes', whose masses depend strongly on the functional, and whose real carriers often hop as small polarons, while in our tests the electrons' masses of 12 semiconductors were 8% off HSE06's."}, "notes": ["A carrier's mass is the harmonic mean over directions.", "The distance to the next band is the least at one k-point, among the states within 0.1 eV of the edge.", "Coordinates of k are in the reciprocal axes of the conventional cell.", "The remaining notes are on the crystal's structure and ground state.", "r²SCAN+rVV10 puts Cu's and Ag's filled d levels too high, so such a compound's gap is typically 1 to 2 eV too narrow, and can close."], "caution": "Some of these results are doubtful; see the notes after them.", "structure": {"cell": {"a": 12.653, "c": 6.698}, "sites": [["K", "9d", 0.5, 0, 0.5], ["Ag", "3b", 0, 0, 0.5], ["Mg", "3a", 0, 0, 0], ["Cl", "18h", 0.0928, 0.9072, 0.2214]], "relaxed_in": "r²SCAN+rVV10", "starting_structure": "a calculated one, made by putting other elements into a structure from the Materials Project or the Crystallography Open Database and relaxing it with the learned potential PET-OMat"}, "values": {"electron_mass_mₑ": 0.47, "electron_masses_by_direction_mₑ": {"in the ab plane": 0.49, "along c": 0.43}, "electron_density_of_states_mass_mₑ": 0.46, "effective_density_of_conduction_states_at_300_K_per_cm3": 7.9e+18, "conduction_bottom_at": "Γ", "distance_to_the_next_conduction_band_eV": 2.13, "hole_mass_mₑ": 10, "hole_masses_by_direction_mₑ": {"in the ab plane": 22, "along c": 5.1}, "hole_density_of_states_mass_mₑ": 24, "effective_density_of_valence_states_at_300_K_per_cm3": 2.9e+21, "valence_top_at": "zone-boundary point k = (0.5, 0.5, 0)", "distance_to_the_next_valence_band_eV": 0.0}, "ground_state": {"method": "r²SCAN+rVV10", "program": "dft", "energy_above_hull_meV_per_atom": 72, "magnetic_order": "none"}, "notes_on_the_results": {"notes": ["A check of the slopes at some points suggests that the interpolation makes the holes about 8% too heavy."]}, "run_times": {"this_property": ["r²SCAN+rVV10 single point with band energies (11 atoms, 32 k-points, bands at 32 k-points): 10 s on 4 vCPUs (Intel Xeon).", "r²SCAN+rVV10 single point with band energies, 4 runs (11 atoms, 32 k-points): from 7 s (bands at 179 k-points) to 29 s (bands at 320 k-points) on 16 vCPUs (Intel Xeon), summing to 71 s.", "BoltzTraP2, band interpolation and Boltzmann transport (11 atoms, 3 bands, 228 irreducible k-points): 5 s on 4 vCPUs (Intel Xeon).", "Together these used 20 vCPU-minutes."]}}